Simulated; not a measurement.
{"formula": "La2Si2O7", "space_group": "P-1", "property": "doping limits", "method": {"name": "r²SCAN supercells of the charged native defects, at one k-point, corrected for their size, and set against HSE06's band edges", "program": "VASP 6.6.1, with our DFT code for the band edges and the permittivity, and pydefect 0.10.1 for the correction", "known_error": "Where two crystals' limits differed by 0.75 eV or more, the one with the lower value had reached the higher measured carrier density in 26 of 26 p-type pairs, mostly against three oxides, and 36 of 47 n-type ones, and in wide gaps the limits can be too hopeful by 0.7 eV or more."}, "notes": ["A limit is the Fermi level at which the first of these native defects costs nothing, and says nothing of whether a dopant dissolves or is shallow.", "Aligned by the mean electrostatic potential, HSE06's valence-band top lies 0.76 eV below r²SCAN's, and its conduction-band bottom 0.64 eV above r²SCAN's, whose gap is 5.44 eV with the supercell's settings. HSE06 can make a gap this wide too narrow, and both limits too hopeful. In our tests the limits were up to 0.7 eV too hopeful in main-group oxides and nitrides, and the gaps fell shortest in salts, while those of titanates and a tantalate were about right. The chemical potentials are bounded by the crystal's competing phases, calculated in our DFT code with r²SCAN at 0 K, and by O₂ at 1000 K and 1 bar, with free energies from CODATA and the NIST-JANAF tables. Any lower form of its own formula is ignored.", "The remaining notes are on the crystal's structure and ground state.", "The gap in r²SCAN is typically 20 to 30% too narrow, by our tests."], "structure": {"cell": {"a": 6.82, "b": 6.875, "c": 12.517, "alpha": 82.84, "beta": 88.3, "gamma": 88.88}, "sites": [["La", "2i", 0.0809, 0.3337, 0.1558], ["La", "2i", 0.2377, 0.7152, 0.3517], ["La", "2i", 0.3226, 0.2631, 0.8615], ["La", "2i", 0.3692, 0.8671, 0.6394], ["Si", "2i", 0.1625, 0.8141, 0.0885], ["Si", "2i", 0.1634, 0.1942, 0.4118], ["Si", "2i", 0.2268, 0.3956, 0.6068], ["Si", "2i", 0.4302, 0.7844, 0.8962], ["O", "2i", 0.0037, 0.3266, 0.9517], ["O", "2i", 0.0182, 0.8663, 0.6546], ["O", "2i", 0.0608, 0.9817, 0.1499], ["O", "2i", 0.0766, 0.4155, 0.7086], ["O", "2i", 0.0926, 0.2832, 0.5242], ["O", "2i", 0.2937, 0.6384, 0.8385], ["O", "2i", 0.2974, 0.3521, 0.3363], ["O", "2i", 0.2995, 0.9035, 0.9827], ["O", "2i", 0.3035, 0.5971, 0.5423], ["O", "2i", 0.3085, 0.67, 0.1655], ["O", "2i", 0.3072, 0.0053, 0.447], ["O", "2i", 0.3804, 0.3151, 0.045], ["O", "2i", 0.4026, 0.2505, 0.6531], ["O", "2i", 0.4886, 0.9621, 0.8039]], "relaxed_in": "r²SCAN", "starting_structure": "a measured one from the Crystallography Open Database"}, "values": {"host_band_gap_eV": 6.84, "p_type_limit_above_valence_band_eV": null, "n_type_limit_below_conduction_band_eV": null, "growth_for_these_limits": "the best for each doping"}, "ground_state": {"method": "r²SCAN", "program": "our DFT code", "energy_above_hull_meV_per_atom": 0, "magnetic_order": "none"}, "notes_on_the_results": {"notes": ["The limits are from vacancies of La, Si and O; the vacancy of a whole Si₂O₇ ion; interstitial La, Si and O; the antisites O on La, O on Si, La on O, Si on O and Si on La. Of the sites of La, Si and O, only three each were calculated. Net charges are in brackets, with any spin. With its electrons paired, each is taken at its usual charges, or, if it has none, at growing charges of both signs, up to one that is too great for it, and beyond 4 only as far as its ions' full charges lead. Unpaired electrons are tried where one of those states has a level for them. A listed state needn't be the defect's stable one anywhere in the gap, and at a high charge may include carriers that the host traps beside it. No molecular ion was calculated as an interstitial. The supercell has 88 atoms, and its images lie 9.6 Å apart. There, at one mean-value k-point, away from Γ, VASP relaxed 247 defect structures with PBEsol, and then, with r²SCAN, each defect's best at each charge that it held. A relaxation stops, often at its first step in the second functional, once it is predicted to gain under 4 meV more in the first or 8 meV in the second, and that gain is counted. One that runs out of steps may have up to 50 meV left. The size correction (after Kumagai and Oba) uses a static permittivity of 12.8 to 15.3 by axis.", "p-type limit: not settled, since the whole cell rearranged around one form of La on O (5+) and one form of Si on O (6+), which might pin first. The structures that did settle put it at 1.07 eV or more, counted from the valence-band top into the gap. With the Fermi level at that value, the Si₂O₇ vacancy (6+) and interstitial Si (4+) cost nothing. This is with chemical potentials, counted from the elements at 0 K, of −8.23 eV for La, −7.11 eV for Si and −1.10 eV for O, in equilibrium with O₂ gas at 1000 K and 1 bar.", "In that growth, with the Fermi level at the valence-band top, the formation energies, in the order in which the donors would pin it, are −6.42 eV for the Si₂O₇ vacancy (6+), −4.28 eV for interstitial Si (4+), −1.64 eV for the O vacancy (2+), −3.22 eV for the Si₂O₇ vacancy (5+, spin 1/2), −2.40 eV for La on O (5+), −1.24 eV for interstitial La (3+), −0.06 eV for Si on O (6+), 0.01 eV for Si on O (7+, spin 1/2), 0.44 eV for interstitial Si (3+, spin 1/2), 0.83 eV for La on O (4+, spin 1/2), 1.14 eV for Si on O (5+, spin 1/2), 1.22 eV for Si on O (4+), 3.60 eV for La on O (3+), 1.21 eV for Si on La (+), 3.66 eV for O on Si (3+, spin 1/2), 4.53 eV for Si on O (3+, spin 1/2), 3.40 eV for interstitial La (2+, spin 1/2), 4.31 eV for O on Si (2+), 3.20 eV for the O vacancy (+, spin 1/2), 7.08 eV for Si on O (2+), 7.80 eV for La on O (2+, spin 1/2), 4.94 eV for O on Si (+, spin 1/2), 8.52 eV for O on La (+, spin 1), 10.58 eV for Si on O (+, spin 1/2) and 12.47 eV for La on O (+, spin 1). Where a defect costs more at a greater charge, by these energies it never takes that charge with the Fermi level in the gap. Around the Si₂O₇ vacancy (6+), its 4 nearest La (at first 3.22 to 3.82 Å away) move by 0.1 to 0.3 Å outwards, and its nearest Si (at first 3.92 Å away) moves about 0.1 Å inwards, counted from where the ion's middle was.", "n-type limit: not settled, since the whole cell rearranged around one form of O on La (5−), which might pin first. The structures that did settle put it at 1.40 eV or more, counted from the conduction-band bottom into the gap. With the Fermi level at that value, interstitial O (2−) costs nothing. This is with chemical potentials, counted from the elements at 0 K, of −2.46 eV for La, 0.00 eV for Si and −4.78 eV for O, in equilibrium with elemental Si and solid La₂SiO₅ from the Materials Project.", "In that growth, with the Fermi level at the conduction-band bottom, the formation energies, in the order in which the acceptors would pin it, are −2.79 eV for interstitial O (2−), −3.50 eV for the La vacancy (3−), −4.48 eV for the Si vacancy (4−), −5.38 eV for O on Si (6−), −4.27 eV for O on La (5−), −1.71 eV for O on Si (5−, spin 1/2), −0.61 eV for Si on O (2−), −0.75 eV for the Si vacancy (3−, spin 1/2), −0.60 eV for Si on O (3−, spin 1/2), −0.76 eV for Si on O (4−), −0.73 eV for O on La (4−, spin 1/2), −0.69 eV for Si on O (5−, spin 1/2), 0.39 eV for O on Si (4−), 1.85 eV for the La vacancy (2−, spin 1/2), 2.78 eV for O on La (3−), 3.69 eV for O on Si (3−, spin 1/2), 1.40 eV for Si on O (−, spin 1/2), 1.92 eV for interstitial O (−, spin 1/2), 6.13 eV for La on O (3−), 6.73 eV for La on O (2−, spin 1/2), 7.19 eV for O on La (2−, spin 1/2), 8.35 eV for O on Si (2−), 7.36 eV for La on O (−), 12.22 eV for O on La (−) and 12.63 eV for O on Si (−, spin 1/2). Where a defect costs more at a greater charge, by these energies it never takes that charge with the Fermi level in the gap. Interstitial O (2−) has 1 Si at 1.76 Å and 3 La at 2.37 to 2.48 Å, and one O atom has moved 1.0 Å away from it.", "O on La (3+), O on La (2+), O on Si (4+) and Si on La (2+) are left out, since each doesn't hold that charge here, and takes electrons from the valence band or from distant atoms. Whether a defect holds a charge was tested only in PBEsol or r²SCAN, so a state that is left out might be held with the Fermi level between r²SCAN's band edge and HSE06's. One of the runs for each of interstitial Si (4+), O on La (5−), O on La (4−, spin 1/2), O on Si (4−), O on Si (6−) and O on Si (3−, spin 1/2) gave no usable energy, so a cheaper form may have been missed. A hole or an electron in a wide orbital that is made of a band's own states is taken to move with that band's edge from r²SCAN to HSE06. The formation energies above include that change, which is 0.76 eV for O on La (+, spin 1)."]}, "run_times": {"this_property": ["Our DFT code, r²SCAN single point (44 atoms, 16 k-points): 25 s on 4 vCPUs (Intel Xeon 6975P-C).", "Our DFT code, HSE06 single point with band energies (44 atoms, 12 k-points, bands at 8 k-points): 15 min on 16 vCPUs (AMD EPYC).", "Our DFT code, r²SCAN single point with band energies (44 atoms, 36 k-points, bands at 4 k-points): 16 s on 16 vCPUs (AMD EPYC).", "Our DFT code, r²SCAN DFPT Γ-point phonons, permittivity and Born charges with their ground state (44 atoms, 16 k-points, further k-points of its own for the field's response): 1.8 min on 16 vCPUs (AMD EPYC).", "pydefect, finite-size charge corrections, 287 runs: 2 to 4 s each on 4 vCPUs, summing to 10 min.", "Our DFT code, r²SCAN DFPT permittivity and Born charges with their ground state (44 atoms, 16 k-points, further k-points of its own for the field's response): 4 s on one H100 GPU.", "Our DFT code, RPA@r²SCAN dielectric matrix at one q-point with its ground state (44 atoms, 2 k-points, 2,428 empty bands, 100 eV screening cutoff): 2.8 min on 16 vCPUs (AMD EPYC).", "Our DFT code, DD-RSH-CAM single point (44 atoms, 12 k-points): 10 min on 16 vCPUs (Intel Xeon).", "Our DFT code, DD-RSH-CAM's screened stand-in single point with band energies (44 atoms, 12 k-points, bands at 8 k-points): 11 min on 16 vCPUs (AMD EPYC).", "Its runs, timed or not, include those on the perfect crystal, and any on an element, but not those behind its hull of competing phases."]}}